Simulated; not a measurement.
{"formula": "TaTcS4", "space_group": "Pm", "property": "electric field gradients and quadrupole couplings", "method": {"name": "r²SCAN+rVV10", "program": "dft", "known_error": "In our tests on 74 crystals, 83 quadrupole couplings of various elements lay typically 10% from the measured ones, and within 25% four times in five, though small ones can be far off."}, "notes": ["The gradients are for atoms at rest. Vzz is the tensor's principal value of largest size. A coupling is the size of eQVzz/h, for the isotope's tabulated quadrupole moment Q (Stone, IAEA, INDC(NDS)-0833, 2021). A site's number counts its element's sites in the structure's order.", "Spin–orbit coupling is left out, which can move the gradients at and beside Ta. In our tests it moved some heavy elements' by next to nothing, and Bi's in Bi₂Se₃ by over half."], "caution": "The crystal's structure or ground state is in some doubt; see the notes after the results.", "values": {"sites": {"Ta": {"Vzz_1e21_V_per_m2": -21.4, "asymmetry": 0.43, "isotope": "181Ta", "quadrupole_coupling_size_MHz": 1644, "highest_NQR_line_MHz": 346}, "Tc": {"Vzz_1e21_V_per_m2": 11.2, "asymmetry": 0.07, "isotope": "99Tc", "quadrupole_coupling_size_MHz": 35.0, "highest_NQR_line_MHz": 5.83}, "S1": {"Vzz_1e21_V_per_m2": -10.1, "asymmetry": 0.57, "Vzz_axis": "towards a neighbouring Ta", "isotope": "33S", "quadrupole_coupling_size_MHz": 17.0, "highest_NQR_line_MHz": 8.95}, "S2": {"Vzz_1e21_V_per_m2": -10.1, "asymmetry": 0.56, "Vzz_axis": "towards a neighbouring Ta", "isotope": "33S", "quadrupole_coupling_size_MHz": 17.0, "highest_NQR_line_MHz": 8.93}, "S3": {"Vzz_1e21_V_per_m2": 8.02, "asymmetry": 0.52, "Vzz_axis": "at 21° to its shortest bond (to Tc)", "isotope": "33S", "quadrupole_coupling_size_MHz": 13.5, "highest_NQR_line_MHz": 7.03}, "S4": {"Vzz_1e21_V_per_m2": 7.87, "asymmetry": 0.49, "Vzz_axis": "at 21° to its shortest bond (to Tc)", "isotope": "33S", "quadrupole_coupling_size_MHz": 13.2, "highest_NQR_line_MHz": 6.86}}}, "structure": {"cell": {"a": 5.545, "b": 3.21, "c": 6.467, "beta": 107.08}, "sites": [["Ta", "1a", 0, 0, 0], ["Tc", "1b", 0.5003, 0.5, 0.0002], ["S", "1a", 0.2526, 0, 0.7517], ["S", "1a", 0.4223, 0, 0.248], ["S", "1b", 0.7373, 0.5, 0.7457], ["S", "1b", 0.9119, 0.5, 0.2553]], "relaxed_in": "r²SCAN+rVV10", "starting_structure": "a guess, made by putting other elements into another crystal's structure, and relaxing or resizing it with learned potentials"}, "ground_state": {"method": "r²SCAN+rVV10", "program": "dft", "energy_above_hull_meV_per_atom": 0, "magnetic_order": "none"}, "notes_on_the_results": {"notes": ["By Löwdin's projections, S1's p orbital along the axis of Vzz holds 1.58 electrons, and the two across it 1.37 each on average; S2's p orbital along the axis of Vzz holds 1.58 electrons, and the two across it 1.37 each on average; S3's p orbital along the axis of Vzz holds 1.35 electrons, and the two across it 1.52 each on average. These counts move charge from anions to cations, so they compare only between sites with like neighbours, and to about 0.03 electron. In our tests such counts followed large changes of a gradient, but not always those of about 10%.", "The remaining notes are on the crystal's structure and ground state.", "In r²SCAN+rVV10, a gap as narrow as this crystal's is often half the real one, or less."]}, "run_times": {"this_property": ["r²SCAN+rVV10 single point with electric field gradients (6 atoms, 336 k-points): 28 s on 4 vCPUs (Intel Xeon).", "r²SCAN+rVV10 single point (6 atoms, 336 k-points): 29 s on 4 vCPUs (Intel Xeon).", "Together these used 3.8 vCPU-minutes."]}}